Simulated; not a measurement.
{"title": "BH₃(g) → BH₂* + H*, at two neighbouring atoms of a step's edge (bare Si and bare Si) on otherwise H-covered 4H-SiC(000-1) with bilayer steps", "sort": "dissociative adsorption", "process": "epitaxy on 4H-SiC from the vapour, or its doping, pretreatment or contamination", "equation": "BH₃(g) → BH₂* + H*", "surface": "H-covered 4H-SiC(000-1) with bilayer steps: the face that ends in C, with a strip of the top bilayer, four zigzag chains wide, that runs along ⟨11-20⟩ and repeats every eight. The slab is two atomic layers thinner between the strips. The site is at the edge that ends in atoms with one dangling bond each. At the other edge, a top atom of Si is bonded to the lower terrace, and one of C bears two H. The terraces are far narrower than an off-axis wafer's, and only one of the polytype's two sorts of bilayer is on top. Each dangling bond bears H, except at the reacting site. The site is two neighbouring atoms of a step's edge (Si and Si), which are bare. What it costs to uncover a site isn't counted. In the equation, * marks a group on the surface.", "molecules": ["borane"], "series": [{"series": "dissociative adsorption, as the face changes (reaction: BH₃(g) → BH₂* + H*; crystal: 4H-SiC; cover of the other sites: H)", "what_changes": "the face", "here": "(000-1) with bilayer steps, at two neighbouring atoms of a step's edge (bare Si and bare Si)"}, {"series": "dissociative adsorption, as the reaction changes (crystal: 4H-SiC; face: (000-1) with bilayer steps; cover of the other sites: H; at two neighbouring atoms of a step's edge (bare Si and bare Si))", "what_changes": "the reaction", "here": "BH₃(g) → BH₂* + H*"}, {"series": "dissociative adsorption, as the site changes (reaction: BH₃(g) → BH₂* + H*; crystal: 4H-SiC; face: (000-1) with bilayer steps; cover of the other sites: H)", "what_changes": "the site", "here": "at two neighbouring atoms of a step's edge (bare Si and bare Si)"}], "method": {"slab": "The slab has 6 atomic layers, and was built at the bulk's r²SCAN+rVV10 lattice constants. Its lowest two layers are held, as is the underside's ending of H. The top's reconstruction and cover were chosen, and weren't tested against others. For this record DFT relaxed all but the 96 held atoms of the slab's 230 (Si₈₀C₈₀H₇₀), in a periodic cell of 12.30 by 21.30 Å at 90° (2.62 nm²) that is 22.5 Å high.", "dft": "Plane-wave PAW DFT in our DFT code, with a cutoff of 510 eV (around which the plane waves fade out), the single k-point (0.25, 0.25), Gaussian smearing of 0.02 eV and a dipole correction. Each gas is one molecule in a box, at the same cutoff. Structures were converged on r²SCAN+rVV10's own forces, to 0.03 eV/Å unless a doubt says otherwise, by our optimiser, in which a learned potential only chooses the next point. Each energy is then a single point with a search for lower electronic states, magnetic ones included. The values in HSE06-D3(BJ), rev-vdW-DF2, RPBE and ωB97M-V are such single points on r²SCAN+rVV10's structures, and not those methods' own minima or saddles. RPBE has no dispersion term, so can put a state that dispersion binds, as it does a large adsorbed molecule, far too high.", "search": "Paths were searched with the potential PET-MAD (PET-MAD-S 1.6, learned from r²SCAN without spin), with D3(BJ) added. From 2 choices of reacting atoms it relaxed 284 poses with the bonds half made, tried to climb from 2 of them to saddles, and drove the bonds from 30 other starts, and found 30 paths, repeats included. 3 of the lowest paths were then tried in DFT. The record gives one that runs downhill from the gas if there is one, and otherwise the lowest, preferring those without side reactions. A lower path, or another reaction altogether, may exist. Any barrier between the gas and the path's start wasn't searched for in DFT.", "zero_point_terms": "They are harmonic, from the vibrations of 14 atoms at and around the reacting bonds, with all the others held. Each is for r²SCAN+rVV10's own states, and needn't suit a method whose value is between others.", "warnings": "The optimiser's points go through the program's interface for dynamics, which can warn of a trajectory's energy whenever the search jumps to an unrelated structure. A real change of electronic state at a given structure shows against its single point, and is then listed as a doubt."}, "known_errors": ["This sort of step missed our check against measurements. Against 3 measured activation energies of hydrides' and HCl's sticking on Si(001) and Ge(001), with zero-point terms added and the lowest of our mechanisms for each, r²SCAN+rVV10 was off by 0.33 eV on average (98% of their mean size), and too low in each. On the same structures the error was 0.26 eV (77%) in HSE06-D3(BJ), 0.21 eV (62%) in rev-vdW-DF2, 0.19 eV (57%) in RPBE. An apparent activation energy of sticking is only a rough measure of the saddle's energy from the gas.", "In 94 random steps of this kind, a second search with two to four times the tries found a path more than 0.1 eV lower, or one with no barrier, in 6, where barriers averaged 1.0 eV. Six slower ones hadn't ended, and neither search can find a mechanism that wasn't among its routes.", "On our structures, mostly of non-metals, VASP's single points repeated 133 of r²SCAN+rVV10's barriers to 0.008 eV on average (1% of their mean size), and 159 reaction energies to 0.012 eV (1%). A finer k-mesh moved such values by under 0.01 eV on average (under 1%), and by 0.17 eV at most.", "Energies are electronic ones, extrapolated to no smearing, with no zero-point, thermal or entropy terms and no spin–orbit coupling. They hold for this slab and coverage, and the slab's size wasn't varied for this case."], "doubts": ["Some of these results are doubtful; see the notes after them."], "reacting_bonds": {"site_and_mechanism": "BH₂ goes to a surface Si atom and H to the other", "bonds_to_form": ["B231–Si19", "H232–Si18"], "bonds_to_break": ["B231–H232"]}, "outcome": "No barrier was found along this path. DFT followed it downhill to the reacted state. It starts 0.16 eV below the reactants apart, with the gas's nearest atom 2.9 Å from one of the surface's.", "values": [{"quantity": "barrier from the path's start to its end", "definition": "No saddle was found, in r²SCAN+rVV10. The other methods didn't test that.", "eV": {"r²SCAN+rVV10": 0.0}}, {"quantity": "reaction energy", "definition": "The energy of the path's end less that of the reactants apart. It's negative where the step releases energy. The product is the minimum in which this path ends, and may not be the lowest.", "eV": {"r²SCAN+rVV10": -2.57, "HSE06-D3(BJ)": -2.8, "rev-vdW-DF2": -2.62, "RPBE": -2.12, "ωB97M-V": -2.87}, "agreement": "The slab's 4 methods with dispersion agree on the sign, and span 0.30 eV, or 12% of r²SCAN+rVV10's value. RPBE, without dispersion, has the same sign as r²SCAN+rVV10.", "zero_point_term_to_add_eV": {"r²SCAN+rVV10": 0.1}}, {"quantity": "reaction energy to the lowest product found", "definition": "The same equation's energy, to the lowest product of a separate search over sites and conformers, which a learned potential proposed and DFT relaxed. No path to that product was calculated. This case's series take this value. Its route or site, before it relaxed: BH₂ goes to a surface Si atom and H to the other. In it Si18 is bonded to C1, C2, C46 and B231; Si19 is bonded to H232, C2, C3 and C47; B231 is bonded to H233, H234 and Si18; H232 is bonded to Si19.", "eV": {"r²SCAN+rVV10": -2.8, "HSE06-D3(BJ)": -3.01, "rev-vdW-DF2": -2.8, "RPBE": -2.27, "ωB97M-V": -3.22}, "agreement": "The slab's 4 methods with dispersion agree on the sign, and span 0.42 eV, or 15% of r²SCAN+rVV10's value. RPBE, without dispersion, has the same sign as r²SCAN+rVV10."}], "notes": ["RPBE's values are less sure, since the program warned of the surface before the step (changed order)."], "states": {"about": "All of these are r²SCAN+rVV10's, unless a key names another method. An atom's number is its place in the cell, and a bonded neighbour is any atom within about 1.3 times the sum of the covalent radii, which at a saddle can be a mere contact. Energies count from the surface before the step, with any arriving gas far away. Stiff vibrations are the harmonic ones above 1300 cm⁻¹, of the atoms around the reacting bonds alone. Atoms' moments are Hirshfeld's. A slab's gap and edges are those of the whole thin slab at its k-points, surface states and underside included, so they aren't the material's own. Those points omit Γ, so they can overstate even the slab's gap, and serve only to compare states. Where a molecule has no bound empty level, its LUMO is a state of its box. The dipole is the whole cell's, and is positive where its positive end is on top.", "in_order": [{"state": "the surface before the step", "is": "a minimum", "stiff_vibrations_per_cm": [3014, 3014, 3021], "bonded_neighbours_Å": {"Si18": "C1 1.87, C2 1.87, C46 1.88", "Si19": "C3 1.87, C2 1.87, C47 1.88"}, "bader_charges_e": {"Si18": 2.15, "Si19": 2.14}, "moments_muB": {"cell": 2.0, "Si19": 0.6, "Si18": 0.6, "C2": 0.11}, "gap_eV": {"r²SCAN+rVV10": 1.71, "HSE06-D3(BJ)": 2.13}, "band_edges_from_the_vacuum_eV": {"r²SCAN+rVV10": {"highest_filled": -3.64, "lowest_empty": -1.94}, "HSE06-D3(BJ)": {"highest_filled": -3.94, "lowest_empty": -1.81}}, "dipole_e_Å": 2.48}, {"state": "the arriving gas", "is": "a molecule of BH₃", "lengths_Å": {"B231–H232": 1.19}, "stiff_vibrations_per_cm": [2560, 2691, 2692], "bonded_neighbours_Å": {"B231": "H233 1.19, H234 1.19, H232 1.19", "H232": "B231 1.19"}, "bader_charges_e": {"B231": 1.93, "H232": -0.64}, "homo_lumo_gap_eV": {"r²SCAN+rVV10": 6.27, "HSE06-D3(BJ)": 7.17}}, {"state": "the path's start", "is": "no minimum, but the point from which DFT's free relaxation began, as the potential's search placed it", "energy_eV": -0.16, "lengths_Å": {"B231–Si19": 4.1, "H232–Si18": 3.49, "B231–H232": 1.19}}, {"state": "the path's end", "is": "a minimum", "energy_eV": -2.57, "lengths_Å": {"B231–Si19": 2.06, "H232–Si18": 1.65, "B231–H232": 1.55}, "stiff_vibrations_per_cm": [1523, 2489, 2567, 3003, 3016, 3028], "bonded_neighbours_Å": {"Si18": "H232 1.65, C2 1.82, C46 1.86, C1 1.87", "Si19": "C2 1.88, C3 1.90, C47 1.92, B231 2.06", "B231": "H234 1.20, H233 1.21, Si19 2.06", "H232": "Si18 1.65"}, "bader_charges_e": {"Si18": 2.82, "Si19": 2.62, "B231": 0.72, "H232": -0.62, "sum over the atoms from the gas": -1.19}, "gap_eV": {"r²SCAN+rVV10": 2.86, "HSE06-D3(BJ)": 3.57}, "dipole_e_Å": 2.34}]}, "structures": {"about": "Positions in Å of the reacting groups and the atoms that hold them, with the vacuum along +z. The slab is periodic in its plane, so two bonded atoms may be printed a cell apart. The minima and saddles are r²SCAN+rVV10's.", "the path's start": "C1 1.53 9.73 13.13; C2 4.61 9.73 13.13; C3 7.69 9.73 13.13; Si18 3.07 8.86 12.50; Si19 6.15 8.88 12.51; C46 3.07 8.88 10.62; C47 6.15 8.88 10.63; B231 4.78 7.14 15.97; H232 3.67 7.40 15.61; H233 5.37 7.90 16.68; H234 5.29 6.11 15.65", "the path's end": "C1 1.57 9.67 13.14; C2 4.61 9.92 13.11; C3 7.66 9.69 13.14; Si18 3.18 8.97 12.51; Si19 6.06 8.84 12.57; C46 3.09 8.87 10.65; C47 6.14 8.87 10.65; B231 5.18 7.27 13.56; H232 3.73 7.52 13.08; H233 5.02 7.62 14.71; H234 5.23 6.08 13.40"}, "notes_on_the_results": {"doubts": ["The total spin changes between the path's start and the path's end. The crossing between the spin states wasn't calculated, and may lie higher or slow the step.", "The single point of the surface before the step has a force of 0.11 eV/Å, where the run that made its structure had 0.02.", "The program warned of the electronic state or energy of the surface before the step (changed order)."]}, "run_times": ["relaxations with the learned potential PET-MAD and D3(BJ) (230 atoms): 50 s on 8 vCPUs (Intel Xeon).", "r²SCAN+rVV10 relaxation in our DFT code, with the learned potential PET-MAD choosing the steps, 8 runs (230 to 234 atoms): 86 to 493 s each on 16 vCPUs (AMD EPYC).", "r²SCAN+rVV10 single point in our DFT code, with a search for lower electronic states, 10 runs (230 to 234 atoms): 235 to 761 s each on 16 vCPUs (AMD EPYC, Intel Xeon).", "search for the step's paths with the learned potential PET-MAD and D3(BJ), 2 runs (234 atoms): 1,390 to 3,300 s each on 16 vCPUs (AMD EPYC, Intel Xeon).", "r²SCAN+rVV10 relaxation of a molecule in our DFT code, with the learned potential PET-MAD choosing the steps (4 atoms): 18 s on 8 vCPUs (AMD EPYC).", "r²SCAN+rVV10 single point of a molecule in our DFT code, with a search for lower electronic states (4 atoms): 20 s on 8 vCPUs (AMD EPYC).", "r²SCAN+rVV10 search for saddles and their ends in our DFT code, with the learned potential PET-MAD choosing the steps, 2 runs (234 atoms): 5,971 to 9,628 s each on 16 vCPUs (AMD EPYC, Intel Xeon).", "search for the lowest product with the learned potential PET-MAD and D3(BJ) (234 atoms): 505 s on 16 vCPUs (AMD EPYC).", "rev-vdW-DF2 single point of a molecule in our DFT code, with a search for lower electronic states (4 atoms): 9 s on 8 vCPUs (AMD EPYC).", "RPBE single point of a molecule in our DFT code, with a search for lower electronic states (4 atoms): 6 s on 8 vCPUs (AMD EPYC).", "HSE06-D3(BJ) single point of a molecule in our DFT code, with a search for lower electronic states (4 atoms): 12 s on 8 vCPUs (AMD EPYC).", "ωB97M-V single point of a molecule in our DFT code, with a search for lower electronic states (4 atoms): 25 s on 8 vCPUs (AMD EPYC).", "rev-vdW-DF2 single point in our DFT code, with a search for lower electronic states, 3 runs (230 to 234 atoms): 139 to 230 s each on 16 vCPUs (AMD EPYC, Intel Xeon).", "RPBE single point in our DFT code, with a search for lower electronic states, 3 runs (230 to 234 atoms): 111 to 151 s each on 16 vCPUs (AMD EPYC, Intel Xeon).", "HSE06-D3(BJ) single point in our DFT code, with a search for lower electronic states, 2 runs (230 to 234 atoms): 25 to 31 s each on one H200.", "ωB97M-V single point in our DFT code, with a search for lower electronic states, 2 runs (230 to 234 atoms): 80 to 98 s each on one H200.", "r²SCAN+rVV10 force constants by finite differences in our DFT code, 3 runs (230 to 234 atoms): 1,615 to 2,505 s each on 16 vCPUs (AMD EPYC).", "r²SCAN+rVV10 force constants by finite differences in our DFT code (4 atoms): 39 s on 8 vCPUs (AMD EPYC).", "HSE06-D3(BJ) single point in our DFT code, with a search for lower electronic states (234 atoms): 916 s on 16 vCPUs (AMD EPYC).", "a run of our DFT code that needed more memory (234 atoms): 1,371 s on 16 vCPUs (AMD EPYC).", "ωB97M-V single point in our DFT code, with a search for lower electronic states (234 atoms): 2,982 s on 32 vCPUs (Intel Xeon)."]}